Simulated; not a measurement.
{"formula": "Sc4PdAl12", "space_group": "Im-3m", "property": "Bader charges", "method": {"name": "r²SCAN, with Bader's analysis of the density", "program": "our DFT code", "known_error": "In our tests on over 100 crystals, our DFT code's and VASP's mean charges of an element differed by 0.01 e in the median, and by about 0.3 e at most, in perchlorates, where our DFT code's match a calculation with all the electrons."}, "notes": ["Sites are numbered by element in the order of the structure's list, and are given only where an element's atoms differ by 0.05 e or more.", "A Bader charge is not an oxidation state: in a salt it's usually smaller, and in an alloy it also counts how the atoms share the space.", "Our own script averages the atoms' charges, and gives any maximum of the density on a bond between two like atoms of a non-metal or metalloid to those atoms.", "Electrons between the atoms, as in an electride, count as an atom's unless the density has a maximum there."], "values": {"mean_charges_e": {"Sc": 1.36, "Pd": -3.39, "Al": -0.17}, "charges_of_unlike_sites_e": {"Al1": -0.24, "Al2": -0.1}, "mean_basin_volumes_Å3": {"Sc": 12.1, "Pd": 32.3, "Al": 17.8}}, "structure": {"cell": {"a": 8.377}, "sites": [["Sc", "8c", 0.25, 0.25, 0.25], ["Pd", "2a", 0, 0, 0], ["Al", "12d", 0.25, 0, 0.5], ["Al", "12e", 0.2912, 0, 0]], "relaxed_in": "r²SCAN", "starting_structure": "a calculated one from the Alexandria database"}, "ground_state": {"method": "r²SCAN", "program": "our DFT code", "energy_above_hull_meV_per_atom": 33, "magnetic_order": "none"}, "run_times": {"this_property": ["Our DFT code, r²SCAN single point with Bader charges (17 atoms, 7×7×7 k-mesh): 31 s on 4 vCPUs (AMD EPYC)."]}}